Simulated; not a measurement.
{"material": "Hf0.5Zr0.5O2 with Ga on 12.5% of the cation sites and compensating vacancies on 3.12% of the O sites, as a (001) film at -2% biaxial strain", "series": ["Hf0.5Zr0.5O2 with 2n Ga on cation sites and n anion vacancies, in a cell of 32 formula units, as a (001) film at -2% strain: the number n changes", "Hf0.5Zr0.5O2 with 4 X on cation sites and 2 anion vacancies, in a cell of 32 formula units, as a (001) film at -2% strain: the element X changes", "Hf0.5Zr0.5O2 with 4 Ga on cation sites and 2 anion vacancies, in a cell of 32 formula units, as a (001) film: the strain changes", "Fluorite oxides with 4 Ga on cation sites and 2 anion vacancies, in a cell of 32 formula units, as a (001) film at -2% strain: the host changes"], "method": "Plane-wave PAW DFT in our DFT code, with static nuclei, in a neutral periodic cell of 32 formula units, Hf14Zr14Ga4O62. Structures were searched with the learned potential PET-MAD, which also proposed the steps, and relaxed on r²SCAN+rVV10's forces at the k-point (¼, ¼, ¼). Values in r²SCAN, PBEsol and LDA are each relaxed again in that functional, on its own lattice, and HSE06's are single points on the r²SCAN+rVV10 structures. Energies, gaps and charges are taken on four k-points that include Γ, after a search for lower electronic states, which also tries spin in the main method, and in the others if the gap is narrow. A gap is between the last filled and the first empty level there, a defect's included. The smooth cutoff is centred at 570 eV, or 510 eV in HSE06. The film is a bulk cell with no surfaces, whose plane is held at this strain from the same composition's stress-free polar phase (positive is tensile). It can stretch and shear out of that plane. The polar phase's long axis is a, its polar and spacer layers alternate along b, and its polar axis is c. Space groups are those of the pure oxides. Each phase was tested for a plateau by relaxing its atoms further, towards 0.001 eV/Å, and then its cell if they moved, and any fall of over 0.5 meV per formula unit was kept. The cations are in one fixed quasi-random arrangement. Coordinations are Hoppe's effective ones, with their weighted bond lengths. PET-MAD tried each compensating vacancy or guest anion on each site in turn, separately in each stress-free phase. With several such vacancies that reaches only a few of their arrangements, so a phase's lowest one may lie several to tens of meV per formula unit under the one that is given. The search for the tetragonal phase leans against forms in which Hf and Zr lose their eighth bond, and of two searches for a sevenfold phase, one that keeps it whole is preferred to one that half collapses. Each rival phase is clamped to the same plane, in the lowest of the orientations that fit it best. The polar phase has the film's named orientation, and is listed again in its own lowest one, which is the fair match for its rivals. Lattices are in the first one's axes. The orientations that are tried follow the pure phase's shape and symmetry, so with dopants or vacancies an untried one can lie lower. The other methods keep the main one's orientations, which needn't be their lowest, as the functionals differ in how far they favour a denser one. A phase that wasn't found may last in an orientation that fits less well. Two cells' levels are lined up by the mean electrostatic potential at their O atoms. There is no vibrational, surface or interface energy.", "known_errors": ["The checks against measurements give mean differences, for r²SCAN+rVV10 unless another method is named. Our marks were set beforehand. A value's is in brackets, and changes between compositions or stresses have to be within 50% of their size, with 80% going the right way.", "The polar phase's lattice constants, against measured ones of HfO2 with Ce, Y or Zr and of ZrO2: 0.6% off on 16 values (mark 1%). This met our marks.", "The HSE06 gap, against a film of Hf0.5Zr0.5O2: 6% too high on 1 value (mark 10%). This met our marks.", "The tetragonal phase's energy over the monoclinic's at 0 K, against the heats of that change in hot HfO2 and ZrO2: 28% too high on 2 values (mark 30%); the change is 98% off. This missed our marks.", "Whether the dopants with which one lab found a high remanent polarisation (Y, La, Sr, Ba, Nd, Sm and Er) favour polar over monoclinic HfO2, at 6.25%, more than those with a low one (Al, Ga, In, Mg, Co and Ni): 42 of 42 pairs go the right way. This met our marks. The order within either group wasn't tested.", "Which way HfO2's phases move with more Y, Sr, Ba, Mg or Ce, against experiment: 5 of 6 go the right way. This met our marks. The wrong one is Mg's.", "Other dopants weren't checked, nor the effects of vacancies or strain.", "VASP's r²SCAN+rVV10 differs by 6% on 23 energies (of 36 meV per formula unit on average).", "In undoped crystals, on 33 energies (of 47 meV per formula unit on average), the differences from the RPA are 6% for r²SCAN+rVV10, 33% for r²SCAN, 13% for PBEsol, 35% for LDA and 50% for HSE06.", "A doped cell's stress-free phases are searched twice, the second time harder. So a lower form may remain.", "Another quasi-random arrangement of the dopants changed 84 energies between phases by 24% on average, and 28 meV per formula unit at most."], "doubts": ["Some of these results are doubtful; see the notes after them."], "energy_over_the_polar_phase_meV_per_formula_unit": {"monoclinic (P2₁/c)": {"r²SCAN+rVV10": -37.1, "r²SCAN": -48.6, "PBEsol": -49.0, "LDA": -39.5, "HSE06": -57.3, "methods_agree_on_the_sign": "yes"}, "antipolar orthorhombic (Pbca)": {"r²SCAN+rVV10": -5.8, "r²SCAN": 4.9, "PBEsol": -2.9, "LDA": -9.9, "HSE06": 2.9, "methods_agree_on_the_sign": "no"}, "tetragonal (P4₂/nmc)": {"r²SCAN+rVV10": -43.6, "r²SCAN": -36.6, "PBEsol": -40.9, "LDA": -54.2, "HSE06": -38.3, "methods_agree_on_the_sign": "yes"}, "best-oriented polar": {"r²SCAN+rVV10": -20.7, "r²SCAN": -19.0, "PBEsol": -20.1, "LDA": -22.3, "HSE06": -26.7, "methods_agree_on_the_sign": "yes"}}, "lowest_of_these": {"r²SCAN+rVV10": "tetragonal", "r²SCAN": "monoclinic", "PBEsol": "monoclinic", "LDA": "tetragonal", "HSE06": "monoclinic"}, "changes": {"from": "Hf0.5Zr0.5O2 with Ga on 12.5% of the cation sites and compensating vacancies on 3.12% of the O sites, as a (001) film at 0% biaxial strain", "the monoclinic (P2₁/c) phase's energy over that of the polar phase in the film's named orientation, in meV per formula unit": {"r²SCAN+rVV10": -11.0, "PBEsol": -8.6, "LDA": -6.6, "HSE06": -13.0, "methods_agree_on_the_sign": "yes among these, but there is no value in r²SCAN", "note": "The other case's record lists a doubt on this."}, "the antipolar orthorhombic (Pbca) phase's energy over that of the polar phase in the film's named orientation, in meV per formula unit": {"r²SCAN+rVV10": -25.8, "r²SCAN": -24.6, "PBEsol": -24.9, "LDA": -26.7, "HSE06": -31.0, "methods_agree_on_the_sign": "yes"}, "the tetragonal (P4₂/nmc) phase's energy over that of the polar phase in the film's named orientation, in meV per formula unit": {"r²SCAN+rVV10": -22.8, "r²SCAN": -20.5, "PBEsol": -21.2, "LDA": -24.3, "HSE06": -21.8, "methods_agree_on_the_sign": "yes", "note": "In the other case the tetragonal cell has lost many of its eighth bonds."}, "the best-oriented polar phase's energy over that of the polar phase in the film's named orientation, in meV per formula unit": {"r²SCAN+rVV10": -20.7, "r²SCAN": -19.0, "PBEsol": -20.1, "LDA": -22.3, "HSE06": -26.7, "methods_agree_on_the_sign": "yes"}, "the polar phase's gap, in eV": {"r²SCAN+rVV10": -0.05, "r²SCAN": -0.03, "PBEsol": -0.04, "LDA": -0.15, "HSE06": -0.05, "methods_agree_on_the_sign": "too close to tell"}, "the polar phase's last filled and first empty levels, in eV": {"HSE06": [0.09, 0.04]}}, "phases": {"polar orthorhombic (Pca2₁)": {"search": "PET-MAD relaxed 17 starts, of which 17 kept this phase, and r²SCAN+rVV10 refined 1.", "r²SCAN+rVV10": {"a_b_c_A": [5.146, 4.915, 5.125], "angles_deg": [89.7, 89.4, 90.0], "volume_per_cation_site_A3": 32.4, "by_element": {"Ga": {"coordination": 5.1, "bond_A": 1.955, "bader_charge_e": 2.01}, "Hf": {"coordination": 6.5, "bond_A": 2.106, "bader_charge_e": 2.72}, "Zr": {"coordination": 6.5, "bond_A": 2.118, "bader_charge_e": 2.68}, "O": {"coordination": 3.3, "bond_A": 2.091, "bader_charge_e": -1.35}}, "mean_anion_shifts_from_fluorite_A": {"tetragonal_along_a": 0.348, "polar_along_c": 0.255, "antipolar_along_c": 0.29}, "mean_stress_in_the_plane_GPa": -8.7, "rms_shift_from_the_pure_phase_A": 0.26}, "r²SCAN": {"a_b_c_A": [5.166, 4.926, 5.137], "angles_deg": [89.7, 89.3, 90.0]}, "PBEsol": {"a_b_c_A": [5.139, 4.913, 5.121], "angles_deg": [89.7, 89.3, 90.0]}, "LDA": {"a_b_c_A": [5.088, 4.875, 5.077], "angles_deg": [89.9, 89.3, 90.0]}, "gap_eV": {"r²SCAN+rVV10": 4.25, "r²SCAN": 4.3, "PBEsol": 3.74, "LDA": 3.65, "HSE06": 5.39}, "lowest_sites_found": [{"what": "anion vacancy", "bonded_sites": ["Ga", "Zr", "Zr"], "nearest_dopant_A": 2.1, "nearest_vacancy_A": 2.7}, {"what": "anion vacancy", "bonded_sites": ["Ga", "Zr", "Zr"], "nearest_dopant_A": 2.2, "nearest_vacancy_A": 2.7}]}, "monoclinic (P2₁/c)": {"search": "PET-MAD relaxed 20 starts, of which 20 kept this phase, and r²SCAN+rVV10 refined 2.", "r²SCAN+rVV10": {"a_b_c_A": [5.146, 4.915, 5.343], "angles_deg": [97.9, 89.0, 90.0], "volume_per_cation_site_A3": 33.46, "by_element": {"Ga": {"coordination": 5.1, "bond_A": 1.947, "bader_charge_e": 2.02}, "Hf": {"coordination": 6.5, "bond_A": 2.105, "bader_charge_e": 2.71}, "Zr": {"coordination": 6.3, "bond_A": 2.112, "bader_charge_e": 2.67}, "O": {"coordination": 3.3, "bond_A": 2.088, "bader_charge_e": -1.34}}, "mean_stress_in_the_plane_GPa": -6.8}, "r²SCAN": {"a_b_c_A": [5.166, 4.926, 5.361], "angles_deg": [98.0, 89.0, 90.0]}, "PBEsol": {"a_b_c_A": [5.139, 4.913, 5.346], "angles_deg": [98.2, 89.1, 90.0]}, "LDA": {"a_b_c_A": [5.088, 4.875, 5.303], "angles_deg": [98.2, 89.1, 90.0]}, "gap_eV": {"r²SCAN+rVV10": 4.23, "r²SCAN": 4.25, "PBEsol": 3.72, "LDA": 3.71, "HSE06": 5.37}, "last_filled_and_first_empty_levels'_shifts_from_the_polar_phase_eV": {"HSE06": [-0.08, -0.1]}, "lowest_sites_found": [{"what": "anion vacancy", "bonded_sites": ["Ga", "Hf", "Zr"], "nearest_dopant_A": 2.1, "nearest_vacancy_A": 5.5}, {"what": "anion vacancy", "bonded_sites": ["Ga", "Zr", "Zr"], "nearest_dopant_A": 2.0, "nearest_vacancy_A": 5.5}]}, "antipolar orthorhombic (Pbca)": {"search": "PET-MAD relaxed 19 starts, of which 19 kept this phase, and r²SCAN+rVV10 refined 3.", "r²SCAN+rVV10": {"a_b_c_A": [5.146, 4.915, 5.197], "angles_deg": [90.0, 89.0, 90.0], "volume_per_cation_site_A3": 32.85, "by_element": {"Ga": {"coordination": 5.4, "bond_A": 2.003, "bader_charge_e": 2.01}, "Hf": {"coordination": 6.5, "bond_A": 2.117, "bader_charge_e": 2.72}, "Zr": {"coordination": 6.7, "bond_A": 2.145, "bader_charge_e": 2.68}, "O": {"coordination": 3.3, "bond_A": 2.113, "bader_charge_e": -1.35}}, "mean_stress_in_the_plane_GPa": 0.9}, "r²SCAN": {"a_b_c_A": [5.166, 4.926, 5.207], "angles_deg": [90.0, 89.0, 90.0]}, "PBEsol": {"a_b_c_A": [5.139, 4.913, 5.193], "angles_deg": [90.0, 89.1, 90.0]}, "LDA": {"a_b_c_A": [5.088, 4.875, 5.153], "angles_deg": [90.0, 89.1, 90.0]}, "gap_eV": {"r²SCAN+rVV10": 4.28, "r²SCAN": 4.28, "PBEsol": 3.76, "LDA": 3.75, "HSE06": 5.39}, "last_filled_and_first_empty_levels'_shifts_from_the_polar_phase_eV": {"HSE06": [-0.03, -0.02]}, "lowest_sites_found": [{"what": "anion vacancy", "bonded_sites": ["Ga", "Hf", "Hf"], "nearest_dopant_A": 2.2, "nearest_vacancy_A": 2.8}, {"what": "anion vacancy", "bonded_sites": ["Ga", "Ga", "Hf", "Hf"], "nearest_dopant_A": 2.2, "nearest_vacancy_A": 2.8}]}, "tetragonal (P4₂/nmc)": {"search": "PET-MAD relaxed 18 starts, of which 18 kept this phase, and r²SCAN+rVV10 refined 2.", "r²SCAN+rVV10": {"a_b_c_A": [5.146, 4.915, 5.115], "angles_deg": [90.0, 89.4, 90.0], "volume_per_cation_site_A3": 32.34, "by_element": {"Ga": {"coordination": 4.4, "bond_A": 1.9, "bader_charge_e": 1.99}, "Hf": {"coordination": 6.6, "bond_A": 2.116, "bader_charge_e": 2.72}, "Zr": {"coordination": 6.7, "bond_A": 2.141, "bader_charge_e": 2.69}, "O": {"coordination": 3.2, "bond_A": 2.097, "bader_charge_e": -1.35}}, "mean_stress_in_the_plane_GPa": -5.6, "rms_shift_from_the_pure_phase_A": 0.41, "share_of_Hf_and_Zr_with_eight_bonds_of_those_that_vacancies_allow": 0.48}, "r²SCAN": {"a_b_c_A": [5.166, 4.926, 5.126], "angles_deg": [90.0, 89.5, 90.0]}, "PBEsol": {"a_b_c_A": [5.139, 4.913, 5.111], "angles_deg": [90.0, 89.4, 90.0]}, "LDA": {"a_b_c_A": [5.088, 4.875, 5.071], "angles_deg": [89.9, 89.3, 90.0]}, "gap_eV": {"r²SCAN+rVV10": 4.2, "r²SCAN": 4.22, "PBEsol": 3.66, "LDA": 3.66, "HSE06": 5.34}, "last_filled_and_first_empty_levels'_shifts_from_the_polar_phase_eV": {"HSE06": [-0.02, -0.08]}, "lowest_sites_found": [{"what": "anion vacancy", "bonded_sites": ["Ga", "Ga", "Hf", "Zr"], "nearest_dopant_A": 2.0, "nearest_vacancy_A": 3.2}, {"what": "anion vacancy", "bonded_sites": ["Ga", "Hf", "Hf", "Zr"], "nearest_dopant_A": 2.1, "nearest_vacancy_A": 3.2}]}, "best-oriented polar": {"search": "PET-MAD relaxed 18 starts, of which 18 kept this phase, and r²SCAN+rVV10 refined 1.", "r²SCAN+rVV10": {"a_b_c_A": [5.146, 4.915, 5.271], "angles_deg": [90.9, 89.2, 90.0], "volume_per_cation_site_A3": 33.32, "by_element": {"Ga": {"coordination": 5.1, "bond_A": 1.962, "bader_charge_e": 2.0}, "Hf": {"coordination": 6.3, "bond_A": 2.114, "bader_charge_e": 2.72}, "Zr": {"coordination": 6.4, "bond_A": 2.131, "bader_charge_e": 2.68}, "O": {"coordination": 3.2, "bond_A": 2.101, "bader_charge_e": -1.35}}, "mean_stress_in_the_plane_GPa": -0.3}, "r²SCAN": {"a_b_c_A": [5.166, 4.926, 5.291], "angles_deg": [90.9, 89.2, 90.0]}, "PBEsol": {"a_b_c_A": [5.139, 4.913, 5.264], "angles_deg": [90.9, 89.2, 90.0]}, "LDA": {"a_b_c_A": [5.088, 4.875, 5.214], "angles_deg": [90.9, 89.2, 90.0]}, "gap_eV": {"r²SCAN+rVV10": 4.28, "r²SCAN": 4.3, "PBEsol": 3.78, "LDA": 3.79, "HSE06": 5.42}, "last_filled_and_first_empty_levels'_shifts_from_the_polar_phase_eV": {"HSE06": [-0.11, -0.08]}}, "non-polar orthorhombic (Pbcn)": {"not_found": "It wasn't found without stress, so it wasn't tried as a film."}}, "r²SCAN+rVV10_structure_of_the_polar_phase": {"cell_A": [[10.293, 0.0, 0.0], [0.0, 9.829, 0.0], [0.114, 0.045, 10.248]], "fractional_positions": {"Ga": "0.0056 0.0059 0.0138; 0.2118 0.5020 0.2581; 0.5326 0.4980 0.5171; 0.5001 0.7140 0.7301", "Hf": "0.0190 0.0102 0.4962; 0.9774 0.2325 0.7510; 0.0095 0.5029 0.5018; 0.9886 0.7444 0.2445; 0.2646 0.2482 0.5035; 0.2608 0.7234 0.4707; 0.4874 0.2680 0.2694; 0.4794 0.2422 0.7569; 0.5256 0.5165 0.9885; 0.4906 0.7323 0.2466; 0.7181 0.0028 0.7545; 0.7634 0.2396 0.9975; 0.7643 0.2346 0.4994; 0.7725 0.7480 0.9959", "Zr": "0.9858 0.2390 0.2449; 0.0178 0.5098 0.9956; 0.9868 0.7478 0.7441; 0.2421 0.0132 0.2435; 0.2325 0.0221 0.7593; 0.2674 0.2658 0.0221; 0.2366 0.5147 0.7387; 0.2693 0.7309 0.9910; 0.5052 0.0188 0.0220; 0.5095 0.0045 0.4993; 0.7348 0.0105 0.2494; 0.7362 0.5086 0.2496; 0.7414 0.5084 0.7481; 0.7633 0.7402 0.4968", "O": "0.1378 0.1456 0.1279; 0.1201 0.1455 0.3744; 0.1245 0.1549 0.6247; 0.0971 0.1073 0.8816; 0.0709 0.4061 0.1716; 0.1802 0.4134 0.4330; 0.0623 0.4126 0.6834; 0.1876 0.4162 0.9203; 0.1424 0.6412 0.1242; 0.1027 0.6368 0.3712; 0.1364 0.6493 0.6166; 0.1188 0.6507 0.8694; 0.0825 0.9024 0.1535; 0.1783 0.8995 0.4064; 0.0875 0.9056 0.6648; 0.3909 0.1354 0.1452; 0.3662 0.1132 0.3844; 0.3756 0.0977 0.6336; 0.3547 0.1135 0.8963; 0.3197 0.3664 0.1891; 0.4316 0.3578 0.4429; 0.3137 0.3374 0.6832; 0.4363 0.3476 0.9314; 0.4040 0.6334 0.0950; 0.3405 0.6175 0.3282; 0.3883 0.6195 0.6011; 0.3837 0.6094 0.8536; 0.3405 0.8861 0.1067; 0.4207 0.8425 0.4150; 0.3010 0.8538 0.8329; 0.6332 0.1472 0.1271; 0.6160 0.1463 0.3785; 0.6253 0.1384 0.6295; 0.6043 0.1457 0.8816; 0.5693 0.4183 0.1703; 0.6783 0.4037 0.4271; 0.5657 0.4088 0.6883; 0.6927 0.4147 0.9275; 0.6446 0.6512 0.1217; 0.6070 0.6390 0.3745; 0.6370 0.6324 0.6183; 0.6229 0.6564 0.8656; 0.5662 0.9133 0.1909; 0.6790 0.9099 0.4318; 0.5443 0.8905 0.6803; 0.6619 0.9076 0.9369; 0.8860 0.1023 0.1154; 0.8686 0.1026 0.3720; 0.8789 0.0949 0.6212; 0.8446 0.1119 0.8634; 0.8169 0.3367 0.1771; 0.9293 0.3380 0.4248; 0.8178 0.3368 0.6718; 0.9384 0.3355 0.9285; 0.8896 0.6086 0.1238; 0.8628 0.6055 0.3748; 0.8855 0.6087 0.6243; 0.8720 0.6105 0.8743; 0.8216 0.8439 0.1758; 0.9320 0.8432 0.4245; 0.8120 0.8390 0.6836; 0.9406 0.8550 0.9251"}}, "notes_on_the_results": {"doubts": ["The cell that is listed as tetragonal is so only on average. It has distorted with the cell's own period, and only 48% of the Hf and Zr that could have eight bonds keep them. An undistorted tetragonal phase would lie higher."]}, "run_times": ["one phase's search with PET-MAD, and its r²SCAN+rVV10 relaxations in our DFT code, 5 runs (94 atoms): 1,280 to 3,636 s each on 4 vCPUs (AMD EPYC).", "one phase's search with PET-MAD, and its r²SCAN+rVV10 relaxations in our DFT code, 5 runs (94 atoms): 2,052 to 5,879 s each on 8 vCPUs (AMD EPYC, Intel Xeon).", "tighter r²SCAN+rVV10 relaxations of the phases in our DFT code, 6 runs (94 atoms): 49 to 101 s each on 8 vCPUs (AMD EPYC, AMD EPYC 9755).", "one phase's r²SCAN+rVV10 relaxations in our DFT code as a clamped film, with starts and steps from PET-MAD, 5 runs (94 atoms): 156 to 421 s each on 8 vCPUs (AMD EPYC, AMD EPYC 9755, Intel Xeon).", "r²SCAN+rVV10 single points in our DFT code, with a search for lower electronic states and Bader charges (94 atoms): 1,807 s on 8 vCPUs (AMD EPYC 9755).", "the phases, bands and saddle relaxed again in r²SCAN, in our DFT code, with steps from PET-MAD (94 atoms): 2,555 s on 8 vCPUs (AMD EPYC 9755).", "tighter r²SCAN relaxations of the phases in our DFT code (94 atoms): 279 s on 8 vCPUs (AMD EPYC 9755).", "r²SCAN single points in our DFT code, with a search for lower electronic states (94 atoms): 1,059 s on 8 vCPUs (AMD EPYC 9755).", "the phases, bands and saddle relaxed again in PBEsol, in our DFT code, with steps from PET-MAD (94 atoms): 2,199 s on 8 vCPUs (AMD EPYC 9755).", "tighter PBEsol relaxations of the phases in our DFT code (94 atoms): 234 s on 8 vCPUs (AMD EPYC 9755).", "PBEsol single points in our DFT code, with a search for lower electronic states (94 atoms): 200 s on 8 vCPUs (AMD EPYC 9755).", "the phases, bands and saddle relaxed again in LDA, in our DFT code, with steps from PET-MAD (94 atoms): 2,112 s on 8 vCPUs (AMD EPYC 9755).", "tighter LDA relaxations of the phases in our DFT code (94 atoms): 265 s on 8 vCPUs (AMD EPYC 9755).", "LDA single points in our DFT code, with a search for lower electronic states (94 atoms): 155 s on 8 vCPUs (AMD EPYC 9755).", "HSE06 single points in our DFT code, with a search for lower electronic states, 2 runs (94 atoms): 14 to 71 s each on one H100."]}